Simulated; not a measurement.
{"formula": "Ca2(SO4)2·H2O", "space_group": "P3_1", "property": "electric field gradients and quadrupole couplings", "method": {"name": "r²SCAN", "program": "dft", "known_error": "In our tests on 74 crystals, 83 quadrupole couplings of various elements lay typically 10% from the measured ones, and within 25% four times in five, though small ones can be far off."}, "notes": ["The gradients are for atoms at rest. Vzz is the tensor's principal value of largest size. A coupling is the size of eQVzz/h, for the isotope's tabulated quadrupole moment Q (Stone, IAEA, INDC(NDS)-0833, 2021). A site's number counts its element's sites in the structure's order.", "Our tests had no ²H. Where water or a CH₃, NH₃ or NH₄ group turns, a measured coupling is an average, and can be far smaller.", "The remaining notes are on the crystal's structure and ground state.", "The gap in r²SCAN is typically 20 to 30% too narrow, by our tests."], "caution": "Some of these results are doubtful; see the notes after them.", "values": {"sites": {"Ca1": {"Vzz_1e21_V_per_m2": -3.27, "asymmetry": 0.85, "isotope": "43Ca", "quadrupole_coupling_size_MHz": 3.23, "highest_NQR_line_MHz": 0.638}, "Ca2": {"Vzz_1e21_V_per_m2": 2.26, "asymmetry": 0.41, "isotope": "43Ca", "quadrupole_coupling_size_MHz": 2.23, "highest_NQR_line_MHz": 0.47}, "H1": {"Vzz_1e21_V_per_m2": 4.19, "asymmetry": 0.13, "isotope": "2H", "quadrupole_coupling_size_MHz": 0.289, "highest_NQR_line_MHz": 0.226}, "H2": {"Vzz_1e21_V_per_m2": 4.22, "asymmetry": 0.13, "isotope": "2H", "quadrupole_coupling_size_MHz": 0.292, "highest_NQR_line_MHz": 0.228}, "S1": {"Vzz_1e21_V_per_m2": -0.69, "asymmetry": 0.54, "isotope": "33S", "quadrupole_coupling_size_MHz": 1.15, "highest_NQR_line_MHz": 0.604}, "S2": {"Vzz_1e21_V_per_m2": 0.75, "asymmetry": 0.85, "isotope": "33S", "quadrupole_coupling_size_MHz": 1.25, "highest_NQR_line_MHz": 0.698}, "O1": {"Vzz_1e21_V_per_m2": -15.9, "asymmetry": 0.72, "Vzz_axis": "at 89° to the line to its nearest atom, an H", "isotope": "17O", "quadrupole_coupling_size_MHz": 9.83, "highest_NQR_line_MHz": 2.73}, "O2": {"Vzz_1e21_V_per_m2": 13.6, "asymmetry": 0.17, "Vzz_axis": "towards a neighbouring S", "isotope": "17O", "quadrupole_coupling_size_MHz": 8.41, "highest_NQR_line_MHz": 2.51}, "O3": {"Vzz_1e21_V_per_m2": 13.3, "asymmetry": 0.09, "Vzz_axis": "towards a neighbouring S", "isotope": "17O", "quadrupole_coupling_size_MHz": 8.25, "highest_NQR_line_MHz": 2.47}, "O4": {"Vzz_1e21_V_per_m2": 13.5, "asymmetry": 0.12, "Vzz_axis": "towards a neighbouring S", "isotope": "17O", "quadrupole_coupling_size_MHz": 8.36, "highest_NQR_line_MHz": 2.5}, "O5": {"Vzz_1e21_V_per_m2": 13.2, "asymmetry": 0.12, "Vzz_axis": "towards a neighbouring S", "isotope": "17O", "quadrupole_coupling_size_MHz": 8.15, "highest_NQR_line_MHz": 2.44}, "O6": {"Vzz_1e21_V_per_m2": 13.2, "asymmetry": 0.09, "Vzz_axis": "towards a neighbouring S", "isotope": "17O", "quadrupole_coupling_size_MHz": 8.19, "highest_NQR_line_MHz": 2.45}, "O7": {"Vzz_1e21_V_per_m2": 13.4, "asymmetry": 0.1, "Vzz_axis": "towards a neighbouring S", "isotope": "17O", "quadrupole_coupling_size_MHz": 8.28, "highest_NQR_line_MHz": 2.48}, "O8": {"Vzz_1e21_V_per_m2": 13.6, "asymmetry": 0.07, "Vzz_axis": "towards a neighbouring S", "isotope": "17O", "quadrupole_coupling_size_MHz": 8.43, "highest_NQR_line_MHz": 2.53}, "O9": {"Vzz_1e21_V_per_m2": 13.3, "asymmetry": 0.1, "Vzz_axis": "towards a neighbouring S", "isotope": "17O", "quadrupole_coupling_size_MHz": 8.21, "highest_NQR_line_MHz": 2.46}}}, "structure": {"cell": {"a": 6.941, "c": 12.917}, "sites": [["Ca", "3a", 0.0223, 0.5158, 0], ["Ca", "3a", 0.0097, 0.434, 0.5175], ["H", "3a", 0.0599, 0.9915, 0.8584], ["H", "3a", -0.0545, 0.8312, 0.2227], ["S", "3a", 0.0117, 0.4687, 0.76], ["S", "3a", 0.4817, 0.034, 0.9235], ["O", "3a", 0.0288, 0.098, 0.534], ["O", "3a", 0.0957, 0.4082, 0.3373], ["O", "3a", 0.1481, 0.642, 0.683], ["O", "3a", 0.1223, 0.6066, 0.179], ["O", "3a", 0.1508, 0.418, 0.8288], ["O", "3a", 0.4205, 0.1819, 0.8688], ["O", "3a", 0.4179, 0.1461, 0.3664], ["O", "3a", 0.4558, 0.2987, 0.6407], ["O", "3a", 0.4532, 0.3462, 0.1615]], "relaxed_in": "r²SCAN", "starting_structure": "a calculated one from the Materials Project"}, "ground_state": {"method": "r²SCAN", "program": "dft", "energy_above_hull_meV_per_atom": 25, "magnetic_order": "none"}, "notes_on_the_results": {"notes": ["By Löwdin's projections, O1's p orbital along the axis of Vzz holds 1.95 electrons, and the two across it 1.55 each on average; O2's p orbital along the axis of Vzz holds 1.45 electrons, and the two across it 1.79 each on average; O8's p orbital along the axis of Vzz holds 1.45 electrons, and the two across it 1.79 each on average. These counts move charge from anions to cations, so they compare only between sites with like neighbours, and to about 0.03 electron. In our tests such counts followed large changes of a gradient, but not always those of about 10%.", "Where the asymmetry is near 1, Vzz's sign and axis say little.", "The remaining notes are on the crystal's structure and ground state.", "Started from a learned potential's guess instead, DFT relaxes the crystal into another form, with space group P3_1 and 11.64 Å³ per atom, which is 9 meV per atom lower.", "Another structure of this formula, a measured one (COD 9012209) in space group C2, lies 16 meV per atom below the crystal."]}, "run_times": {"this_property": ["r²SCAN single point with electric field gradients (45 atoms, 75 k-points): 14 s on 16 vCPUs (AMD EPYC).", "r²SCAN single point (45 atoms, 75 k-points): 24 s on 16 vCPUs (AMD EPYC).", "Together these used 10 vCPU-minutes."]}}